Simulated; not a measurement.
{"material": "amorphous In₂O₃", "defect": "Si in place of In", "method": "These results are calculated by density functional theory, in the hybrid HSE06 unless a key names another functional. The film is modelled by 6 periodic cells, with no surface, which were chosen from 8 for a low energy and a wide gap. First the learned potential PET-MAD-S 1.6 quenched them from the melt at about 60 K/ps, with springs to keep hot anions from pairing. r²SCAN then aged each by keeping whichever of over 100 local disturbances lowered it, and r²SCAN+rVV10 relaxed it to zero stress. Plain r²SCAN then relaxed its atoms once more. Each site is a random In atom of a cell. The film only relaxes about the defect, and isn't melted or annealed with it, so an impurity that was there during growth may be bonded otherwise. Our plane-wave PAW DFT code relaxed each charge at fixed volume and spin, first in r²SCAN (500 eV) from distorted starts and from the neighbouring charges' structures, and then in HSE06 (450 eV) from the best of those, at the k-point (¼, ¼, ¼), with Γ too for the band edges. Spin–orbit coupling and zero-point motion are left out. Charged cells have Kumagai and Oba's correction, and vertical levels that of Gake et al., both in our own code, with the film's dielectric constants from perturbation theory in r²SCAN, at Γ in one to three of its cells.", "known_error": "In our tests, mostly on vacancies, H and main-group guests in oxides and nitrides, a site's thermodynamic level in HSE06 moved by 0.05 eV in VASP at the same structures (root mean square), by 0.2 in a cell four times as large, and by 0.2 with 60% more starts, which moved a mean of six sites by 0.1. Most hardly moved, and a few by 1 eV or more. Those starts moved HSE06's vertical levels by 0.4 eV, and formation energies in both HSE06 and r²SCAN by 0.2, apart from two sites in Si₃N₄. Where we compared them, HSE06's gaps of such cells lay from about 1.5 eV under measured ones (SiO₂ and AlN) to about 1 over (Nb₂O₅), so whether a level near an edge is in a real film's gap isn't settled.", "check_against_measurements": "In HSE06, eleven vertical levels in amorphous oxides were 0.9 eV from measured absorption, photoemission and detrapping energies (root mean square), which misses our bar of 0.6, though an absorption also has the attraction that these leave out. The error in a change was 1.2 eV, against 2.1 for predicting none. HSE06's thermodynamic levels in two silicate glasses failed against redox potentials in melts: under 80% of pairs were in order, and changes were worse than predicting none. A melt compensates each charge and these cells don't, and the errors follow the defect's charge, by about 1 eV for each unit.", "definitions": "A level is the Fermi level at which two relaxed charges are equal in energy, whatever barrier lies between them. A vertical level keeps the atoms of its first charge, and has no attraction between electron and hole. Each method's edges are its own highest filled and lowest empty levels of the same cell with nothing added. They can be tail states, and they and the film's own traps can lie on the miscoordinated atoms that a fast quench leaves. U is the level at which a charge gains an electron less that at which it loses one. It is given only at sites where every carrier is on or beside the defect, and the spin on the Si changes in both steps with no bond between anions made or broken, so its mean needn't be the difference of the mean levels. A carrier counts as spread if under about half of it lies in a sphere of 15 atoms' volume. So small a cell can't hold a shallow, hydrogen-like state. A state with no unpaired electron is spin-restricted. Each method has its own state of each charge, which is the lowest that it found, except that one with a spread carrier has to be 0.7 eV lower to count, and one with a carrier trapped elsewhere 0.5 eV. Charges that weren't tried can be lower, as the film itself can trap further carriers. A bond is any contact within 0.45 Å of the covalent radii's sum that no third atom bridges at over 80°. Formation energies have the Fermi level at the method's own valence edge, and exchange atoms with Si and tetragonal In. They leave out what the glass itself gained, where undoing the defect shows a gain. If the Si held all the change, its formal valence would be the charge plus 3. An atom's spin or share is that in its Voronoi cell.", "charges_tried": ["+1", "0", "−1"], "site": "4 of 6", "place_angstrom": [10.57, 0.5, 8.07], "bonds_of_the_In_that_was_there_in_r2scan": "O at 2.13, O at 2.15, O at 2.16, O at 2.16, O at 2.17, O at 2.47 Å", "the_host_cells_atoms_by_number_of_bonds_in_r2scan": {"In": {"5": 16, "6": 25, "7": 1}, "O": {"3": 15, "4": 48}}, "structure_before_relaxing_made_from_the_r2scan_host": {"lattice_angstrom": [[11.065, -0.025, -0.082], [-0.024, 11.405, -0.085], [-0.082, -0.088, 11.053]], "positions_angstrom": {"In1": [8.84, 1.53, 5.08], "In2": [5.05, 3.74, 8.71], "In3": [10.46, 8.5, 9.75], "In4": [7.04, 4.01, 0.15], "In5": [0.55, 2.25, 2.66], "In6": [8.77, 4.31, 2.78], "In7": [9.03, 1.55, -0.04], "In8": [5.13, 9.48, 7.34], "In9": [0.95, 8.67, 1.76], "In10": [2.78, 7.56, 5.02], "In11": [10.3, 5.1, -0.12], "In12": [3.5, 0.3, 2.47], "In13": [4.04, 6.33, 2.35], "In14": [6.45, 11.08, 4.79], "In15": [0.79, 10.84, 4.86], "In16": [8.68, 9.42, 6.64], "In17": [0.68, 5.56, 2.95], "In18": [6.05, 3.69, 5.42], "In19": [9.14, 5.66, 5.47], "In20": [1.12, 0.3, 11.08], "In21": [3.44, 1.23, 5.98], "In22": [7.94, 6.73, 8.48], "In23": [7.13, 9.77, 10.16], "In24": [9.36, 10.49, 2.14], "In25": [3.61, 3.4, 1.03], "In26": [8.83, 3.24, 8.22], "In27": [1.51, 9.59, 7.67], "In28": [0.26, 3.2, 5.63], "In29": [6.09, 9.17, 1.9], "In30": [4.16, 6.69, 7.74], "In31": [2.34, 1.89, 8.66], "In32": [6.37, 7.32, 4.93], "In33": [6.74, 1.19, 2.37], "In34": [3.03, 4.42, 5.59], "In35": [4.85, 0.81, 10.42], "In36": [8.91, 7.4, 1.44], "In37": [6.61, 1.07, 7.85], "In38": [2.28, 6.29, -0.33], "In39": [5.52, 6.6, 10.56], "In40": [0.46, 5.95, 7.73], "In41": [3.27, 9.35, 10.58], "O42": [2.46, 5.11, 1.43], "O43": [6.79, 9.26, 5.71], "O44": [5.92, 10.83, 8.83], "O45": [1.77, 0.32, 7.19], "O46": [2.2, 1.81, 1.49], "O47": [1.46, 8.16, 10.7], "O48": [3.85, 5.66, 9.51], "O49": [8.24, 0.14, 3.56], "O50": [5.25, 4.88, 1.05], "O51": [11.07, 9.81, 3.15], "O52": [3.38, 8.84, 8.47], "O53": [11.06, 6.64, 1.18], "O54": [1.44, 3.82, 3.94], "O55": [8.21, 5.45, 1.16], "O56": [10.47, 10.43, 6.42], "O57": [7.01, 3.02, 7.22], "O58": [8.24, 7.32, 6.39], "O59": [6.63, 5.13, 9.47], "O60": [3.58, 2.87, 10.08], "O61": [9.71, 6.15, 3.46], "O62": [7.8, 11.31, 0.62], "O63": [2.48, 11.9, 4.15], "O64": [3.86, 5.81, 4.33], "O65": [0.76, 5.15, 9.63], "O66": [1.99, 7.34, 3.07], "O67": [10.56, 0.79, 1.21], "O68": [7.02, 8.07, 0.27], "O69": [0.31, 10.41, 9.38], "O70": [11.19, 5.28, 5.73], "O71": [10.65, 3.9, 1.74], "O72": [10.04, 2.18, 6.87], "O73": [2.97, 0.06, 9.98], "O74": [0.15, 7.96, 7.95], "O75": [4.93, 11.21, 6.18], "O76": [8.68, 1.02, 8.98], "O77": [7.92, 2.69, 1.58], "O78": [5.33, 7.76, 3.17], "O79": [5.12, 10.16, 11.28], "O80": [4.01, 7.57, 0.57], "O81": [4.88, 1.68, 1.44], "O82": [0.49, 1.75, 9.63], "O83": [9.27, 5.19, 7.66], "O84": [5.41, 10.93, 2.96], "O85": [4.22, 2.85, 4.88], "O86": [8.98, 3.46, 10.27], "O87": [7.91, 0.17, 6.43], "O88": [4.85, 4.81, 6.9], "O89": [4.44, 1.85, 7.85], "O90": [9.27, 6.75, 10.09], "O91": [8.03, 8.84, 2.69], "O92": [10.06, 9.13, 0.68], "O93": [2.37, 6.24, 6.73], "O94": [9.25, 3.55, 4.64], "O95": [10.9, 1.33, 4.36], "O96": [4.63, 7.86, 6.05], "O97": [5.95, 7.7, 8.6], "O98": [6.3, 2.27, 9.95], "O99": [6.77, 1.96, 4.41], "O100": [7.1, 5.35, 4.65], "O101": [8.53, 9.07, 8.74], "O102": [2.01, 3.03, 6.82], "O103": [2.29, 10.34, 1.26], "O104": [1.96, 9.29, 5.66], "Si105": [10.57, 0.5, 8.07]}}, "gap_in_hse06_ev": 2.11, "gap_in_r2scan_ev": 1.12, "levels": [{"charges": "+1/0", "above_valence_edge_in_hse06_ev": null, "below_conduction_edge_in_hse06_ev": null, "notes_on_hse06": ["Here there is no value, as a carrier is spread over the cell at charge 0."]}, {"charges": "0/−1", "above_valence_edge_in_hse06_ev": null, "below_conduction_edge_in_hse06_ev": null, "notes_on_hse06": ["Here there is no value, as a carrier is spread over the cell at charge 0 and −1."]}], "gained_by_the_glass_itself_in_hse06_ev": 0.02, "gained_by_the_glass_itself_in_r2scan_ev": 0.68, "states_in_hse06": [{"charge": "+1", "unpaired_electrons": 0, "lowest_of_the_charges_tried_at_fermi_levels": "throughout the gap", "formation_energy_in_r2scan_ev": -4.75, "correction_included_in_hse06_ev": -0.09, "bonds_of_the_added_Si": "O at 1.63, O at 1.65, O at 1.66, O at 1.66 Å", "unpaired_electrons_tried_in_either_method": [0], "starts": {"HSE06": 1, "r²SCAN": 8}, "largest_force_ev_per_angstrom": 0.013, "relaxed_positions_of_atoms_that_moved_over_0.15_angstrom": {"In1": [8.67, 1.8, 5.09], "In3": [10.53, 8.46, 9.9], "In4": [7.19, 3.97, -0.2], "In6": [8.51, 4.21, 2.7], "In7": [9.0, 1.45, -0.15], "In9": [0.8, 8.68, 1.93], "In10": [1.43, 7.5, 5.25], "In13": [3.91, 6.58, 2.62], "In14": [6.82, 10.45, 4.56], "In15": [0.81, 11.09, 4.92], "In16": [8.85, 9.56, 6.92], "In18": [6.0, 3.98, 5.33], "In19": [9.1, 5.94, 5.31], "In21": [3.74, 1.0, 5.8], "In22": [7.91, 6.86, 8.28], "In24": [9.28, 10.63, 2.11], "In25": [3.66, 3.42, 0.84], "In26": [8.6, 3.6, 8.03], "In27": [1.54, 9.85, 7.86], "In28": [0.14, 3.34, 5.82], "In29": [5.92, 9.28, 1.84], "In30": [3.71, 6.68, 7.62], "In31": [2.36, 1.82, 8.45], "In32": [6.0, 7.13, 4.99], "In33": [6.63, 1.43, 2.39], "In34": [3.07, 4.27, 5.47], "In35": [4.95, 0.71, 10.27], "In36": [8.65, 7.39, 1.8], "In37": [6.53, 0.94, 7.52], "In38": [2.43, 6.22, -0.22], "In40": [0.24, 6.01, 8.14], "In41": [3.08, 9.33, 10.62], "O42": [2.64, 5.11, 1.58], "O43": [6.94, 8.88, 5.97], "O45": [2.13, 0.28, 6.97], "O47": [1.42, 7.96, 11.07], "O48": [3.89, 5.83, 9.44], "O49": [8.15, 0.48, 3.53], "O50": [5.38, 4.78, 0.47], "O51": [10.97, 9.97, 3.23], "O53": [10.73, 6.64, 1.52], "O54": [1.44, 3.86, 4.11], "O55": [8.32, 5.4, 0.89], "O56": [10.55, 10.87, 7.13], "O57": [7.28, 2.71, 6.66], "O58": [9.2, 7.5, 6.74], "O59": [6.98, 4.91, 8.92], "O60": [3.38, 3.01, 9.88], "O61": [8.1, 6.2, 3.46], "O64": [4.56, 5.48, 4.28], "O65": [0.85, 5.06, 9.93], "O68": [7.03, 8.02, 0.47], "O69": [0.7, 10.17, 9.78], "O70": [10.96, 6.31, 4.53], "O72": [9.94, 2.06, 7.03], "O73": [2.98, 0.22, 9.96], "O74": [0.63, 7.97, 8.26], "O75": [5.29, 11.07, 6.0], "O76": [8.87, 0.67, 8.94], "O77": [7.91, 2.62, 1.25], "O78": [5.25, 8.01, 3.28], "O81": [4.85, 1.69, 1.25], "O82": [0.37, 1.39, 9.19], "O83": [10.03, 4.76, 7.03], "O84": [5.44, 11.1, 2.97], "O85": [4.38, 2.72, 4.87], "O86": [9.13, 3.34, 10.02], "O87": [8.03, 0.0, 6.2], "O88": [4.59, 4.77, 6.93], "O89": [4.52, 1.79, 7.71], "O90": [9.61, 6.47, 9.51], "O91": [7.8, 9.24, 2.9], "O92": [9.88, 9.0, 0.84], "O93": [1.98, 6.01, 6.6], "O94": [9.44, 3.77, 4.62], "O95": [10.85, 1.44, 4.47], "O96": [4.39, 7.87, 6.15], "O97": [6.11, 7.8, 8.84], "O98": [6.3, 2.24, 9.65], "O99": [7.05, 3.01, 3.77], "O100": [7.11, 5.68, 6.02], "O101": [8.66, 9.04, 8.94], "O102": [1.89, 3.15, 6.86], "O104": [1.45, 9.37, 5.81], "Si105": [10.26, 0.83, 8.09]}}, {"charge": "0", "unpaired_electrons": 1, "carriers": "some spread over the cell", "bonds_of_the_added_Si": "O at 1.63, O at 1.65, O at 1.65, O at 1.66 Å", "atoms_with_most_spin": [{"atom": "In25", "spin": 0.03, "from_the_added_atom_angstrom": 6.3, "bonds": "O at 2.06, O at 2.12, O at 2.14, O at 2.22, O at 2.23 Å"}], "unpaired_electrons_tried_in_either_method": [1], "starts": {"HSE06": 2, "r²SCAN": 18}, "largest_force_ev_per_angstrom": 0.009, "relaxed_positions_of_atoms_that_moved_over_0.15_angstrom": {"In1": [8.66, 1.8, 5.09], "In3": [10.53, 8.45, 9.9], "In4": [7.18, 3.97, -0.19], "In6": [8.51, 4.21, 2.7], "In7": [9.0, 1.45, -0.16], "In9": [0.8, 8.68, 1.92], "In10": [1.45, 7.5, 5.24], "In13": [3.92, 6.57, 2.61], "In14": [6.82, 10.44, 4.56], "In15": [0.8, 11.08, 4.92], "In16": [8.86, 9.56, 6.91], "In18": [6.0, 3.98, 5.33], "In19": [9.11, 5.95, 5.31], "In21": [3.74, 1.0, 5.8], "In22": [7.9, 6.86, 8.26], "In24": [9.28, 10.63, 2.11], "In25": [3.66, 3.41, 0.85], "In26": [8.6, 3.61, 8.02], "In27": [1.54, 9.85, 7.86], "In28": [0.14, 3.34, 5.82], "In29": [5.92, 9.28, 1.84], "In30": [3.72, 6.68, 7.61], "In31": [2.36, 1.81, 8.45], "In32": [6.01, 7.13, 4.98], "In33": [6.63, 1.43, 2.39], "In34": [3.07, 4.27, 5.47], "In35": [4.95, 0.71, 10.28], "In36": [8.65, 7.4, 1.8], "In37": [6.53, 0.94, 7.53], "In38": [2.43, 6.22, -0.23], "In40": [0.25, 6.01, 8.14], "In41": [3.09, 9.32, 10.62], "O42": [2.63, 5.11, 1.58], "O43": [6.94, 8.87, 5.97], "O45": [2.13, 0.28, 6.97], "O47": [1.42, 7.96, 11.06], "O48": [3.89, 5.81, 9.43], "O49": [8.15, 0.48, 3.52], "O50": [5.38, 4.78, 0.5], "O51": [10.97, 9.97, 3.23], "O53": [10.73, 6.65, 1.52], "O54": [1.43, 3.86, 4.11], "O55": [8.32, 5.4, 0.89], "O56": [10.56, 10.88, 7.12], "O57": [7.27, 2.71, 6.65], "O58": [9.21, 7.5, 6.73], "O59": [6.97, 4.91, 8.93], "O60": [3.38, 3.0, 9.88], "O61": [8.09, 6.2, 3.46], "O64": [4.57, 5.48, 4.28], "O65": [0.85, 5.05, 9.92], "O68": [7.03, 8.02, 0.46], "O69": [0.67, 10.18, 9.77], "O70": [10.96, 6.33, 4.52], "O72": [9.94, 2.07, 7.04], "O73": [2.98, 0.21, 9.95], "O74": [0.63, 7.98, 8.26], "O75": [5.29, 11.07, 6.0], "O76": [8.88, 0.65, 8.94], "O77": [7.91, 2.62, 1.26], "O78": [5.25, 8.0, 3.27], "O81": [4.85, 1.68, 1.26], "O82": [0.38, 1.39, 9.18], "O83": [10.04, 4.77, 7.02], "O84": [5.44, 11.1, 2.97], "O85": [4.38, 2.72, 4.87], "O86": [9.13, 3.34, 10.01], "O87": [8.03, 0.0, 6.2], "O88": [4.59, 4.77, 6.92], "O89": [4.52, 1.8, 7.7], "O90": [9.6, 6.46, 9.5], "O91": [7.8, 9.24, 2.9], "O92": [9.89, 9.0, 0.83], "O93": [1.99, 6.01, 6.6], "O94": [9.45, 3.77, 4.62], "O95": [10.84, 1.44, 4.47], "O96": [4.38, 7.87, 6.13], "O97": [6.11, 7.8, 8.82], "O98": [6.3, 2.23, 9.65], "O99": [7.05, 3.02, 3.77], "O100": [7.12, 5.69, 6.03], "O101": [8.65, 9.04, 8.93], "O102": [1.9, 3.14, 6.85], "O104": [1.44, 9.37, 5.82], "Si105": [10.26, 0.83, 8.09]}}, {"charge": "−1", "unpaired_electrons": 0, "carriers": "some spread over the cell", "bonds_of_the_added_Si": "O at 1.63, O at 1.65, O at 1.65, O at 1.66 Å", "other_minima": [{"uncorrected_energy_over_this_in_hse06_ev": 0.18, "unpaired_electrons": 0}], "unpaired_electrons_tried_in_either_method": [0, 2], "starts": {"HSE06": 3, "r²SCAN": 41}, "largest_force_ev_per_angstrom": 0.034, "relaxed_positions_of_atoms_that_moved_over_0.15_angstrom": {"In1": [8.66, 1.81, 5.09], "In3": [10.52, 8.45, 9.91], "In4": [7.18, 3.97, -0.18], "In6": [8.51, 4.21, 2.71], "In7": [9.0, 1.45, -0.16], "In9": [0.81, 8.68, 1.93], "In10": [1.48, 7.5, 5.23], "In13": [3.93, 6.56, 2.6], "In14": [6.82, 10.45, 4.57], "In15": [0.79, 11.08, 4.95], "In16": [8.87, 9.57, 6.91], "In18": [6.01, 3.98, 5.34], "In19": [9.12, 5.95, 5.31], "In21": [3.74, 1.0, 5.81], "In22": [7.9, 6.86, 8.25], "In24": [9.29, 10.63, 2.12], "In25": [3.67, 3.41, 0.87], "In26": [8.59, 3.63, 8.02], "In27": [1.55, 9.85, 7.88], "In28": [0.14, 3.34, 5.83], "In29": [5.93, 9.28, 1.85], "In30": [3.73, 6.68, 7.62], "In31": [2.36, 1.81, 8.45], "In32": [6.02, 7.13, 4.99], "In33": [6.63, 1.43, 2.4], "In34": [3.07, 4.28, 5.47], "In35": [4.94, 0.72, 10.28], "In36": [8.66, 7.4, 1.81], "In37": [6.54, 0.95, 7.54], "In38": [2.43, 6.22, -0.23], "In40": [0.26, 6.01, 8.14], "In41": [3.11, 9.31, 10.64], "O42": [2.62, 5.11, 1.59], "O43": [6.94, 8.87, 5.98], "O45": [2.14, 0.28, 6.98], "O47": [1.42, 7.96, 11.06], "O48": [3.89, 5.79, 9.44], "O49": [8.15, 0.48, 3.53], "O50": [5.38, 4.78, 0.54], "O51": [10.98, 9.97, 3.24], "O53": [10.74, 6.65, 1.52], "O54": [1.43, 3.86, 4.12], "O55": [8.32, 5.4, 0.89], "O56": [10.56, 10.89, 7.11], "O57": [7.27, 2.72, 6.65], "O58": [9.22, 7.51, 6.72], "O59": [6.96, 4.92, 8.95], "O60": [3.4, 2.97, 9.9], "O61": [8.09, 6.21, 3.47], "O64": [4.58, 5.47, 4.28], "O65": [0.85, 5.04, 9.92], "O68": [7.04, 8.03, 0.46], "O69": [0.62, 10.2, 9.76], "O70": [10.97, 6.35, 4.51], "O72": [9.94, 2.08, 7.05], "O74": [0.62, 7.98, 8.27], "O75": [5.29, 11.07, 6.01], "O76": [8.89, 0.64, 8.94], "O77": [7.91, 2.62, 1.26], "O78": [5.26, 7.99, 3.27], "O81": [4.85, 1.68, 1.26], "O82": [0.38, 1.4, 9.19], "O83": [10.05, 4.77, 7.01], "O84": [5.44, 11.1, 2.98], "O85": [4.38, 2.72, 4.87], "O86": [9.13, 3.34, 10.02], "O87": [8.03, 0.01, 6.21], "O88": [4.6, 4.77, 6.93], "O89": [4.52, 1.8, 7.71], "O90": [9.6, 6.46, 9.5], "O91": [7.81, 9.24, 2.91], "O92": [9.89, 9.01, 0.84], "O93": [1.99, 6.01, 6.6], "O94": [9.45, 3.78, 4.62], "O95": [10.84, 1.44, 4.48], "O96": [4.38, 7.86, 6.13], "O97": [6.1, 7.8, 8.81], "O98": [6.31, 2.23, 9.65], "O99": [7.05, 3.02, 3.77], "O100": [7.13, 5.69, 6.05], "O101": [8.65, 9.03, 8.93], "O102": [1.9, 3.14, 6.86], "O104": [1.45, 9.36, 5.83], "Si105": [10.26, 0.84, 8.09]}}]}